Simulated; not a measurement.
{"formula": "PtSeS", "space_group": "R-3m", "property": "relaxed structure and formation energy", "method": {"name": "r²SCAN+rVV10", "program": "dft", "known_error": "On layered crystals in our tests, it missed measured formation enthalpies by 0.08 eV per atom and volumes by 1.9% on average. Its competing phases and elements may have used any of our builds. Put on one zero, their energies agreed within 0.13 meV per atom in nine of ten, but about one magnetic run in fifty ended in another state."}, "notes": ["A learned potential took the relaxation's first steps, and DFT finished it. No distortion of lower symmetry was looked for, except any that an order of spins or orbitals brings, so the crystal may be unstable against one.", "The values with spin–orbit coupling rest on a further run, with no atom moved. All the others leave it out.", "The hull is built from a list of measured and predicted phases of these elements, in the same method. Most of those were relaxed by a learned potential and then loosely by DFT, which in a few left the potential's cell as it was.", "In our tests the cohesive energies of 22 transition metals missed by 0.4 eV per atom on average, and a compound carries its elements' errors in proportion.", "The formation energy is relative to fcc Pt, trigonal Se and orthorhombic S₈."], "caution": "Some of these results are doubtful; see the notes after them.", "structure": {"cell": {"a": 3.624, "c": 32.234}, "sites": [["Pt", "6c", 0, 0, 0.0759], ["Se", "6c", 0, 0, 0.2156], ["S", "6c", 0, 0, 0.372]], "relaxed_in": "r²SCAN+rVV10", "before_relaxation": {"source": "a calculated one from the Open Quantum Materials Database", "space_group": "R-3m", "cell": {"a": 3.668, "c": 34.965}, "sites": [["Pt", "6c", 0, 0, 0.0808], ["Se", "6c", 0, 0, 0.2143], ["S", "6c", 0, 0, 0.3797]]}}, "values": {"formation_energy_eV_per_atom": -0.425, "energy_above_hull_meV_per_atom": 18, "cohesive_energy_eV_per_atom": 4.39, "band_gap_eV": 0.32, "gap_is_direct": false, "least_direct_gap_eV": 0.91, "density_g_per_cm3": 8.32, "volume_Å3_per_atom": 20.37, "magnetic_order": "none", "formation_energy_with_spin_orbit_eV_per_atom": -0.423, "band_gap_with_spin_orbit_eV": 0.34, "least_direct_gap_with_spin_orbit_eV": 0.92, "dimensions_of_bonding": 2, "is_polar": false, "nearest_neighbours_Å": {"Pt–S": 2.41, "Pt–Se": 2.49}, "neighbours": {"Pt": "3 S at 2.41 Å and 3 Se at 2.49 Å [PtS₃Se₃ octahedron, angles 85 to 97°]", "Se": "3 Pt at 2.49 Å", "S": "3 Pt at 2.41 Å"}, "shortest_distances_of_other_pairs_Å": {"Pt–Pt": 3.62}, "lowest_mixture_of_other_formulas": [{"formula": "PtS2", "space_group": "P-3m1", "share_of_atoms": 0.5, "formation_energy_eV_per_atom": -0.444, "structure_is_from": "the Materials Project"}, {"formula": "PtSe2", "space_group": "P-3m1", "share_of_atoms": 0.5, "formation_energy_eV_per_atom": -0.443, "structure_is_from": "the Materials Project"}], "energy_above_that_mixture_meV_per_atom": 18}, "notes_on_the_results": {"notes": ["With a gap as narrow as this crystal's, r²SCAN+rVV10 can put the wrong valley lowest, as it does in Ge.", "Through its 3 Se and 3 S, Pt shares edges with 6 Pt.", "The strongest bonds, judged by their lengths, form layers, and the shortest contact between those is S–S at 3.25 Å.", "Another structure of this formula, one from the Materials Project in space group P3m1, lies 7 meV per atom below the crystal. That structure has a formation energy of −0.432 eV per atom and 19.8 Å³ per atom, and is listed with 3 atoms in its primitive cell. On its own mesh of k-points, that structure's gap is 0.3 eV in r²SCAN+rVV10 (a full calculation, which looks between those k-points, may find it up to 1 eV narrower, or closed).", "No moments survive from a start with parallel spins.", "The band gap is indirect, from a point near k = (0.05, 0.05, 0) to a point near k = (0.3, 0.3, 0). The least direct gap lies at a point near k = (0, 0.25, 1.25). Here k is in the reciprocal axes of the conventional cell.", "In r²SCAN+rVV10, a gap as narrow as this crystal's is often half the real one, or less."]}, "run_times": {"relaxation_and_ground_state": ["The learned potential PET-MAD, first guess at the structure, which DFT may not use (6 atoms): 14 s on 4 vCPUs (AMD EPYC).", "r²SCAN+rVV10 single point, 5 runs (6 atoms): from 6 s (392 k-points) to 12 s (98 k-points, light settings) on 4 vCPUs (Intel Xeon), summing to 38 s.", "r²SCAN+rVV10 relaxation (6 atoms, 169 k-points, 7 steps): 10 s on 4 vCPUs (Intel Xeon).", "r²SCAN+rVV10 relaxation (6 atoms, 432 k-points, 2 steps): 4 s on 16 vCPUs (Intel Xeon).", "r²SCAN+rVV10 single point with band energies, 3 runs (6 atoms, 196 k-points): from 4 s (bands at 8 k-points) to 31 s (bands at 112 k-points) on 4 vCPUs (Intel Xeon), summing to 43 s.", "r²SCAN+rVV10+SOC single point with band energies (6 atoms, 98 k-points, bands at 13 k-points): 11 s on 4 vCPUs (Intel Xeon).", "Together these used 8.8 vCPU-minutes."]}}